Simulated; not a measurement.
{"formula": "Ru3Ir5", "space_group": "I-4m2", "property": "Bader charges", "method": {"name": "r²SCAN, with Bader's analysis of the density", "program": "our DFT code", "known_error": "In our tests on over 100 crystals, our DFT code's and VASP's mean charges of an element differed by 0.01 e in the median, and by about 0.3 e at most, in perchlorates, where our DFT code's match a calculation with all the electrons."}, "notes": ["Sites are numbered by element in the order of the structure's list, and are given only where an element's atoms differ by 0.05 e or more.", "A Bader charge is not an oxidation state: in a salt it's usually smaller, and in an alloy it also counts how the atoms share the space.", "Our own script averages the atoms' charges, and gives any maximum of the density on a bond between two like atoms of a non-metal or metalloid to those atoms.", "Electrons between the atoms, as in an electride, count as an atom's unless the density has a maximum there.", "The values leave out spin–orbit coupling."], "values": {"mean_charges_e": {"Ru": 0.29, "Ir": -0.18}, "charges_of_unlike_sites_e": {"Ir1": -0.25, "Ir2": -0.13, "Ir3": -0.19}, "mean_basin_volumes_Å3": {"Ru": 12.7, "Ir": 14.7}}, "structure": {"cell": {"a": 3.82, "c": 15.278}, "sites": [["Ru", "2a", 0, 0, 0], ["Ru", "4f", 0, 0.5, 0.1231], ["Ir", "2b", 0, 0, 0.5], ["Ir", "4e", 0, 0, 0.2509], ["Ir", "4f", 0, 0.5, 0.6252]], "relaxed_in": "r²SCAN", "starting_structure": "a calculated one from the Alexandria database"}, "ground_state": {"method": "r²SCAN", "program": "our DFT code", "energy_above_hull_meV_per_atom": 11, "magnetic_order": "none"}, "run_times": {"this_property": ["Our DFT code, r²SCAN single point with Bader charges (8 atoms, 800 k-points): 34 s on 4 vCPUs (AMD EPYC)."]}}